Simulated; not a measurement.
{"formula": "Sc2Zr3Ge4", "space_group": "P2_1/c", "property": "Bader charges", "method": {"name": "r²SCAN, with Bader's analysis of the density", "program": "our DFT code", "known_error": "In our tests on over 100 crystals, our DFT code's and VASP's mean charges of an element differed by 0.01 e in the median, and by about 0.3 e at most, in perchlorates, where our DFT code's match a calculation with all the electrons."}, "notes": ["Sites are numbered by element in the order of the structure's list, and are given only where an element's atoms differ by 0.05 e or more.", "A Bader charge is not an oxidation state: in a salt it's usually smaller, and in an alloy it also counts how the atoms share the space.", "Our own script averages the atoms' charges, and gives any maximum of the density on a bond between two like atoms of a non-metal or metalloid to those atoms.", "Electrons between the atoms, as in an electride, count as an atom's unless the density has a maximum there."], "structure": {"cell": {"a": 7.313, "b": 7.325, "c": 7.036, "beta": 109.8}, "sites": [["Sc", "4e", 0.3123, 0.1756, 0.4374], ["Zr", "2a", 0, 0, 0], ["Zr", "4e", 0.2498, 0.6782, 0.2544], ["Ge", "4e", 0.0221, 0.1346, 0.6369], ["Ge", "4e", 0.4187, 0.5277, 0.6552]], "relaxed_in": "r²SCAN", "starting_structure": "a calculated one from the Alexandria database"}, "values": {"mean_charges_e": {"Sc": 1.51, "Zr": 1.27, "Ge": -1.71}, "charges_of_unlike_sites_e": {"Zr1": 1.19, "Zr2": 1.31, "Ge1": -1.66, "Ge2": -1.76}, "mean_basin_volumes_Å3": {"Sc": 12.5, "Zr": 15.8, "Ge": 26.2}}, "ground_state": {"method": "r²SCAN", "program": "our DFT code", "energy_above_hull_meV_per_atom": 24, "magnetic_order": "none"}, "run_times": {"this_property": ["Our DFT code, r²SCAN single point with Bader charges (18 atoms, 280 k-points): 51 s on 16 vCPUs (Intel Xeon)."]}}